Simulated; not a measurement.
{"formula": "Y2Ta4Ga3N3", "space_group": "C2/c", "property": "electric field gradients and quadrupole couplings", "method": {"name": "r²SCAN", "program": "dft", "known_error": "In our tests on 74 crystals, 83 quadrupole couplings of various elements lay typically 10% from the measured ones, and within 25% four times in five, though small ones can be far off."}, "notes": ["The gradients are for atoms at rest. Vzz is the tensor's principal value of largest size. A coupling is the size of eQVzz/h, for the isotope's tabulated quadrupole moment Q (Stone, IAEA, INDC(NDS)-0833, 2021). A site's number counts its element's sites in the structure's order.", "Spin–orbit coupling is left out, which can move the gradients at and beside Ta. In our tests it moved some heavy elements' by next to nothing, and Bi's in Bi₂Se₃ by over half."], "values": {"sites": {"Y": {"Vzz_1e21_V_per_m2": 2.26, "asymmetry": 0.32}, "Ta1": {"Vzz_1e21_V_per_m2": -4.93, "asymmetry": 0.53, "isotope": "181Ta", "quadrupole_coupling_size_MHz": 378, "highest_NQR_line_MHz": 78.6}, "Ta2": {"Vzz_1e21_V_per_m2": -4.75, "asymmetry": 0.51, "isotope": "181Ta", "quadrupole_coupling_size_MHz": 364, "highest_NQR_line_MHz": 76.0}, "Ga1": {"Vzz_1e21_V_per_m2": -11.5, "asymmetry": 0.14, "Vzz_axis": "at 90° to its shortest bond (to Ga)", "isotope": "69Ga", "quadrupole_coupling_size_MHz": 47.5, "highest_NQR_line_MHz": 23.8}, "Ga2": {"Vzz_1e21_V_per_m2": -11.5, "asymmetry": 0.14, "Vzz_axis": "at 89° to its shortest bond (to Ga)", "isotope": "69Ga", "quadrupole_coupling_size_MHz": 47.6, "highest_NQR_line_MHz": 23.9}, "N1": {"Vzz_1e21_V_per_m2": 0.21, "asymmetry": 0.8, "isotope": "14N", "quadrupole_coupling_size_MHz": 0.102, "highest_NQR_line_MHz": 0.097}, "N2": {"Vzz_1e21_V_per_m2": -0.21, "asymmetry": 0.29, "isotope": "14N", "quadrupole_coupling_size_MHz": 0.102, "highest_NQR_line_MHz": 0.084}}}, "structure": {"cell": {"a": 9.589, "b": 5.556, "c": 13.998, "beta": 103.54}, "sites": [["Y", "8f", 0.0406, 0.0802, 0.8843], ["Ta", "8f", 0.1108, 0.412, 0.0803], ["Ta", "8f", 0.2251, 0.4208, 0.4196], ["Ga", "4e", 0, 0.4354, 0.25], ["Ga", "8f", 0.2411, 0.1566, 0.2511], ["N", "4c", 0.25, 0.25, 0], ["N", "8f", 0.0831, 0.2475, 0.5]], "relaxed_in": "r²SCAN", "starting_structure": "a calculated one from the Open Quantum Materials Database"}, "ground_state": {"method": "r²SCAN", "program": "dft", "energy_above_hull_meV_per_atom": 118, "magnetic_order": "none"}, "notes_on_the_results": {"notes": ["By Löwdin's projections, Ga1's p orbital along the axis of Vzz holds 1.04 electrons, and the two across it 0.73 each on average; Ga2's p orbital along the axis of Vzz holds 1.03 electrons, and the two across it 0.73 each on average. These counts move charge from anions to cations, so they compare only between sites with like neighbours, and to about 0.03 electron. In our tests such counts followed large changes of a gradient, but not always those of about 10%.", "At Y, Ta1, Ta2, N1 and N2, a coarser mesh of k-points may change the gradient by up to a quarter, or by 0.04 × 10²¹ V/m² where it is small."]}, "run_times": {"this_property": ["r²SCAN single point with electric field gradients, 2 runs (24 atoms): 29 s (243 k-points) and 93 s (576 k-points) on 16 vCPUs (Intel Xeon).", "r²SCAN single point (24 atoms, 243 k-points): 2.2 min on 16 vCPUs (Intel Xeon).", "Together these used 67 vCPU-minutes."]}}